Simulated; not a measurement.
{"formula": "C10H12O2", "space_group": "P-1", "property": "electric field gradients and quadrupole couplings", "method": {"name": "r²SCAN+rVV10", "program": "dft", "known_error": "In our tests on 74 crystals, 83 quadrupole couplings of various elements lay typically 10% from the measured ones, and within 25% four times in five, though small ones can be far off."}, "notes": ["The gradients are for atoms at rest. Vzz is the tensor's principal value of largest size. A coupling is the size of eQVzz/h, for the isotope's tabulated quadrupole moment Q (Stone, IAEA, INDC(NDS)-0833, 2021). A site's number counts its element's sites in the structure's order.", "Our tests had no ²H. Where water or a CH₃, NH₃ or NH₄ group turns, a measured coupling is an average, and can be far smaller.", "The remaining notes are on the crystal's structure and ground state.", "In a crystal of molecules, the gap in r²SCAN+rVV10 was typically 35 to 45% narrower than by G₀W₀ in our tests."], "caution": "Some of these results are doubtful; see the notes after them.", "values": {"sites": {"C1": {"Vzz_1e21_V_per_m2": 3.16, "asymmetry": 0.6}, "C2": {"Vzz_1e21_V_per_m2": -0.78, "asymmetry": 0.92}, "C3": {"Vzz_1e21_V_per_m2": -2.63, "asymmetry": 0.2}, "C4": {"Vzz_1e21_V_per_m2": -2.45, "asymmetry": 0.24}, "C5": {"Vzz_1e21_V_per_m2": 0.81, "asymmetry": 0.99}, "C6": {"Vzz_1e21_V_per_m2": -2.63, "asymmetry": 0.09}, "C7": {"Vzz_1e21_V_per_m2": 0.91, "asymmetry": 0.85}, "C8": {"Vzz_1e21_V_per_m2": -2.43, "asymmetry": 0.24}, "C9": {"Vzz_1e21_V_per_m2": -2.3, "asymmetry": 0.2}, "C10": {"Vzz_1e21_V_per_m2": -0.73, "asymmetry": 0.99}, "C11": {"Vzz_1e21_V_per_m2": -0.93, "asymmetry": 0.98}, "C12": {"Vzz_1e21_V_per_m2": -2.71, "asymmetry": 0.05}, "C13": {"Vzz_1e21_V_per_m2": -0.84, "asymmetry": 0.95}, "C14": {"Vzz_1e21_V_per_m2": 3.22, "asymmetry": 0.61}, "C15": {"Vzz_1e21_V_per_m2": 3.37, "asymmetry": 0.59}, "H1": {"Vzz_1e21_V_per_m2": 2.74, "asymmetry": 0.02, "isotope": "2H", "quadrupole_coupling_size_MHz": 0.189, "highest_NQR_line_MHz": 0.143}, "H2": {"Vzz_1e21_V_per_m2": 3.17, "asymmetry": 0.01, "isotope": "2H", "quadrupole_coupling_size_MHz": 0.219, "highest_NQR_line_MHz": 0.165}, "H3": {"Vzz_1e21_V_per_m2": 2.95, "asymmetry": 0.17, "isotope": "2H", "quadrupole_coupling_size_MHz": 0.204, "highest_NQR_line_MHz": 0.162}, "H4": {"Vzz_1e21_V_per_m2": 2.79, "asymmetry": 0.04, "isotope": "2H", "quadrupole_coupling_size_MHz": 0.193, "highest_NQR_line_MHz": 0.146}, "H5": {"Vzz_1e21_V_per_m2": 2.77, "asymmetry": 0.02, "isotope": "2H", "quadrupole_coupling_size_MHz": 0.191, "highest_NQR_line_MHz": 0.144}, "H6": {"Vzz_1e21_V_per_m2": 2.99, "asymmetry": 0.15, "isotope": "2H", "quadrupole_coupling_size_MHz": 0.207, "highest_NQR_line_MHz": 0.163}, "H7": {"Vzz_1e21_V_per_m2": 2.73, "asymmetry": 0.02, "isotope": "2H", "quadrupole_coupling_size_MHz": 0.189, "highest_NQR_line_MHz": 0.143}, "H8": {"Vzz_1e21_V_per_m2": 2.72, "asymmetry": 0.03, "isotope": "2H", "quadrupole_coupling_size_MHz": 0.188, "highest_NQR_line_MHz": 0.143}, "H9": {"Vzz_1e21_V_per_m2": 3.22, "asymmetry": 0.01, "isotope": "2H", "quadrupole_coupling_size_MHz": 0.223, "highest_NQR_line_MHz": 0.167}, "H10": {"Vzz_1e21_V_per_m2": 2.7, "asymmetry": 0.03, "isotope": "2H", "quadrupole_coupling_size_MHz": 0.187, "highest_NQR_line_MHz": 0.141}, "H11": {"Vzz_1e21_V_per_m2": 2.72, "asymmetry": 0.03, "isotope": "2H", "quadrupole_coupling_size_MHz": 0.188, "highest_NQR_line_MHz": 0.142}, "H12": {"Vzz_1e21_V_per_m2": 2.7, "asymmetry": 0.03, "isotope": "2H", "quadrupole_coupling_size_MHz": 0.187, "highest_NQR_line_MHz": 0.141}, "H13": {"Vzz_1e21_V_per_m2": 2.7, "asymmetry": 0.04, "isotope": "2H", "quadrupole_coupling_size_MHz": 0.186, "highest_NQR_line_MHz": 0.142}, "H14": {"Vzz_1e21_V_per_m2": 2.72, "asymmetry": 0.02, "isotope": "2H", "quadrupole_coupling_size_MHz": 0.188, "highest_NQR_line_MHz": 0.142}, "H15": {"Vzz_1e21_V_per_m2": 2.75, "asymmetry": 0.04, "isotope": "2H", "quadrupole_coupling_size_MHz": 0.19, "highest_NQR_line_MHz": 0.144}, "H16": {"Vzz_1e21_V_per_m2": 3.13, "asymmetry": 0.0, "isotope": "2H", "quadrupole_coupling_size_MHz": 0.217, "highest_NQR_line_MHz": 0.163}, "H17": {"Vzz_1e21_V_per_m2": 2.7, "asymmetry": 0.02, "isotope": "2H", "quadrupole_coupling_size_MHz": 0.186, "highest_NQR_line_MHz": 0.141}, "H18": {"Vzz_1e21_V_per_m2": 2.99, "asymmetry": 0.18, "isotope": "2H", "quadrupole_coupling_size_MHz": 0.207, "highest_NQR_line_MHz": 0.164}, "O1": {"Vzz_1e21_V_per_m2": -16.1, "asymmetry": 0.99, "isotope": "17O", "quadrupole_coupling_size_MHz": 9.95, "highest_NQR_line_MHz": 2.64}, "O2": {"Vzz_1e21_V_per_m2": -16.4, "asymmetry": 0.91, "Vzz_axis": "at 90° to the line to its nearest atom, an H", "isotope": "17O", "quadrupole_coupling_size_MHz": 10.2, "highest_NQR_line_MHz": 2.73}, "O3": {"Vzz_1e21_V_per_m2": -16.2, "asymmetry": 0.95, "Vzz_axis": "at 89° to the line to its nearest atom, an H", "isotope": "17O", "quadrupole_coupling_size_MHz": 10.1, "highest_NQR_line_MHz": 2.68}}}, "structure": {"cell": {"a": 6.071, "b": 9.806, "c": 11.35, "alpha": 102.63, "beta": 92.68, "gamma": 93.86}, "sites": [["C", "2i", 0.0316, 0.4872, 0.129], ["C", "2i", 0.1577, 0.4024, 0.0266], ["C", "2i", 0.1689, 0.6142, 0.1901], ["C", "2i", 0.1684, 0.0672, 0.7777], ["C", "2i", 0.1892, 0.477, 0.9237], ["C", "2i", 0.2726, 0.9914, 0.8252], ["C", "2i", 0.2862, 0.4594, 0.5421], ["C", "2i", 0.2895, 0.7153, 0.2395], ["C", "2i", 0.297, 0.0969, 0.4906], ["C", "2i", 0.3117, 0.9042, 0.0124], ["C", "2i", 0.3411, 0.608, 0.5261], ["C", "2i", 0.3517, 0.2116, 0.4747], ["C", "2i", 0.3543, 0.0464, 0.0988], ["C", "2i", 0.3997, 0.9028, 0.8875], ["C", "2i", 0.4083, 0.3524, 0.4551], ["H", "2i", 0.0604, 0.3024, 0.9929], ["H", "2i", 0.0747, 0.134, 0.7359], ["H", "2i", 0.1111, 0.3896, 0.2617], ["H", "2i", 0.1088, 0.4306, 0.5271], ["H", "2i", 0.1344, 0.8734, 1.002], ["H", "2i", 0.237, 0.7148, 0.8116], ["H", "2i", 0.276, 0.4134, 0.8517], ["H", "2i", 0.2553, 0.6828, 0.5905], ["H", "2i", 0.2543, -0.0045, 0.5063], ["H", "2i", 0.2898, 0.5762, 0.9561], ["H", "2i", 0.2667, 0.1251, 0.0645], ["H", "2i", 0.3173, 0.3801, 0.0638], ["H", "2i", 0.2869, 0.6169, 0.4352], ["H", "2i", 0.2945, 0.0435, 0.1876], ["H", "2i", 0.3331, 0.4518, 0.6344], ["H", "2i", 0.3986, 0.8033, 0.2841], ["H", "2i", 0.3939, 0.8245, 0.0481], ["H", "2i", 0.4355, 0.3061, 0.2777], ["O", "2i", 0.023, 0.5954, 0.7855], ["O", "2i", 0.3346, 0.3574, 0.3342], ["O", "2i", 0.3876, 0.7622, 0.8182]], "relaxed_in": "r²SCAN+rVV10", "starting_structure": "a measured one from the Crystallography Open Database"}, "ground_state": {"method": "r²SCAN+rVV10", "program": "dft", "energy_above_hull_meV_per_atom": 311, "magnetic_order": "none"}, "notes_on_the_results": {"notes": ["By Löwdin's projections, O1's p orbital along the axis of Vzz holds 1.92 electrons, and the two across it 1.49 each on average; O2's p orbital along the axis of Vzz holds 1.92 electrons, and the two across it 1.49 each on average; O3's p orbital along the axis of Vzz holds 1.92 electrons, and the two across it 1.49 each on average. These counts move charge from anions to cations, so they compare only between sites with like neighbours, and to about 0.03 electron. In our tests such counts followed large changes of a gradient, but not always those of about 10%.", "Where the asymmetry is near 1, Vzz's sign and axis say little.", "The remaining notes are on the crystal's structure and ground state.", "Its volume ends 6% smaller than in the measured structure from which it began. The calculation leaves out thermal and zero-point expansion."]}, "run_times": {"this_property": ["r²SCAN+rVV10 single point with electric field gradients (72 atoms, 72 k-points): 18 s on 16 vCPUs (AMD EPYC).", "r²SCAN+rVV10 single point (72 atoms, 72 k-points): 43 s on 16 vCPUs (AMD EPYC).", "Together these used 16 vCPU-minutes."]}}